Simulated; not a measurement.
{"material": "amorphous Si₆₄Ba₃₆ oxide", "nominal_atomic_percent": {"Ba": 13.64, "O": 62.12, "Si": 24.24}, "how_its_cells_were_made": "The learned potential PET-MAD-S 1.6 cooled 6 melts of about 99 atoms (starting temperature 3900 to 4400 K) at 86 to 97 K/ps, with its pressure corrected to DFT's, to 45% of their starting temperature, and then to 300 K in a few ps. VASP, in r²SCAN+rVV10 without spin, then relaxed each glass's atoms and volume at 0 K. Springs kept the hot anions from pairing. So fast a quench leaves more disorder than a real glass has, and the composition may really crystallise or unmix.", "cell": "Number 4 of 6. One cell's values scatter about the glass's.", "atoms_in_the_cell": {"Ba": 13, "O": 61, "Si": 24}, "structure": {"method": "A learned potential's quench, last relaxed in r²SCAN+rVV10 by our DFT code.", "cubic_cell_side_angstrom": 11.527, "positions_angstrom": {"Ba": [[8.94, 5.16, 4.49], [8.57, 4.95, 0.87], [1.15, 5.15, 7.14], [9.39, 2.14, 7.59], [4.81, 4.11, 1.65], [3.62, 9.32, 4.24], [5.06, 1.55, 10.03], [0.79, 2.65, 0.71], [6.39, 1.08, 3.78], [9.5, 11.24, 0.09], [5.82, 8.69, 0.3], [1.43, 1.08, 3.74], [1.31, 6.67, 2.21]], "O": [[6.37, 4.59, 5.95], [6.05, 9.84, 5.68], [8.21, 8.23, 5.84], [3.13, 2.98, 10.98], [4.26, 5.73, 6.95], [0.31, 11.46, 1.46], [2.48, 3.44, 2.87], [3.86, 7.5, 8.9], [9.47, 9.53, 2.48], [2.83, 11.51, 1.59], [1.59, 5.37, 4.53], [6.43, 8.32, 7.74], [4.74, 10.99, 11.37], [8.27, 7.66, 0.92], [4.19, 4.63, 4.48], [10.68, 10.67, 4.65], [4.03, 9.41, 7.17], [6.05, 5.92, 8.98], [7.3, 2.14, 6.07], [6.85, 5.69, 2.96], [9.21, 0.58, 2.84], [11.32, 9.83, 7.19], [1.34, 4.69, 9.99], [4.72, 7.28, 2.4], [11.15, 5.22, 0.35], [9.7, 2.24, 0.85], [2.63, 1.28, 7.4], [8.43, 4.97, 9.5], [2.1, 7.52, 6.85], [5.18, 10.58, 2.46], [0.68, 0.17, 8.86], [11.14, 9.47, 9.82], [10.81, 8.45, 0.68], [10.8, 5.92, 9.21], [3.97, 0.98, 5.0], [10.09, 6.87, 2.74], [5.05, 1.53, 1.5], [6.9, 8.36, 3.53], [1.69, 9.29, 2.55], [1.58, 9.62, 11.52], [0.94, 7.22, 10.65], [7.51, 9.96, 10.39], [8.83, 7.21, 8.18], [6.73, 3.41, 8.33], [3.07, 5.49, 0.32], [10.94, 2.65, 3.17], [4.75, 2.68, 6.92], [1.98, 9.4, 8.75], [3.73, 4.84, 9.23], [8.29, 3.08, 2.97], [2.44, 3.08, 5.57], [9.66, 4.88, 7.08], [8.11, 10.52, 4.45], [0.4, 2.71, 8.1], [0.15, 0.76, 6.39], [1.67, 10.47, 5.34], [5.46, 6.88, 4.93], [8.2, 0.69, 9.24], [6.07, 10.87, 8.23], [6.41, 4.04, 10.91], [8.48, 9.89, 7.9]], "Si": [[4.49, 0.01, 1.34], [5.05, 5.47, 5.57], [5.6, 9.65, 7.26], [0.23, 5.75, 10.52], [6.84, 4.58, 9.49], [3.5, 1.93, 6.17], [9.57, 8.02, 1.75], [0.23, 10.69, 5.88], [1.02, 1.32, 7.72], [0.53, 10.08, 8.62], [1.56, 10.43, 1.43], [2.88, 4.52, 10.6], [7.58, 10.75, 9.02], [7.31, 9.17, 4.85], [6.3, 3.15, 6.77], [9.41, 5.72, 8.41], [0.36, 8.68, 11.05], [5.98, 6.98, 3.32], [9.48, 10.69, 3.58], [2.91, 8.4, 7.86], [4.5, 6.06, 8.53], [9.57, 2.21, 2.48], [2.59, 4.16, 4.29], [8.05, 8.39, 7.47]]}}, "density": {"method": "The volume that VASP's r²SCAN+rVV10 gave after the learned potential's quench.", "known_error": "It was 4% from the measured density (root mean square) in 45 oxide glasses and dense films.", "g_per_cm3": 3.72}, "thermal_conductivity": {"method": "Calculated by the harmonic theory of Allen and Feldman, in r²SCAN+rVV10 without spin, by our plane-wave PAW DFT code. That relaxed the cell's atoms again at its volume, to 0.003 eV/Å, and found its force constants by perturbation theory, at 500 eV and Γ. They were interpolated to 4×4×4 wavevectors, with the long-ranged forces of the Born charges. A mode's diffusivity sums its couplings to the others by the heat flux, and we gave that sum's delta function a Gaussian's standard deviation of 1.3 meV, which is four spacings of the lower half of the modes. The modes have Bose–Einstein statistics, and the structure is frozen at every temperature. Anharmonicity, the long free paths of sound waves, any electrons' heat and a film's interfaces are left out.", "known_error": "It usually reads low, and it failed its check on films. For about 55 bulk oxide glasses at room temperature, it gave a median 0.8 of the measured value, and 0.65 to 1.1 for eight in ten. About a quarter of those were measured as diffusivities, which we multiplied by our own heat capacities. For 19 oxide and nitride films the median was 0.8 too, but that range was 0.5 to 1.6, and it predicted the changes between one laboratory's films no better than assuming none. In–Zn and In–Ga–Zn oxides read 0.45 to 0.75, and no oxide of Hf or Zr could be checked. Other temperatures are nearly unchecked, and the cold values can be much lower still, as Si₃N₄'s was at 100 K.", "at_300_k_w_per_m_k": 0.52, "along_x_y_and_z_at_300_k_w_per_m_k": [0.556, 0.49, 0.513], "by_temperature_w_per_m_k": {"100 K": 0.31, "150 K": 0.392, "200 K": 0.448, "250 K": 0.489, "300 K": 0.52, "400 K": 0.564, "500 K": 0.592, "600 K": 0.611}}, "dielectric_response": {"method": "Perturbation theory in r²SCAN+rVV10 by our DFT code, on a shifted 2×2×2 mesh, with the ions' part from the harmonic modes at Γ. One soft mode can dominate that part in a cell.", "known_error": "These weren't themselves checked against measurements. In 356 oxide cells both constants were a median 2% above those of a method in VASP, whose static constant erred by about 25% against measured oxides. That one was 1.6 to 1.8 times too high for five of nine films with much La or Zr, and only 0.4 to 0.6 of the four highest measured constants, those of Nb₂O₅, SrTa₂O₆, LaLuO₃ and a bismuth borate.", "electronic_dielectric_constant": 2.65, "static_dielectric_constant": 8.78, "mean_born_charges_e": {"Ba": 2.61, "O": -1.77, "Si": 3.1}}, "run_times": ["r²SCAN+rVV10 relaxation, perturbation theory with a field and Allen–Feldman sums in our DFT code (98 atoms): 577 s on 16 vCPUs (AMD EPYC)."]}